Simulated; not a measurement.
{"property": "capture of carriers at a defect's level", "host": "monoclinic HfO₂", "formula": "HfO2", "space_group": "P2_1/c", "defect": "C on a site of O next to Sr on a site of Hf", "symbol": "C_O–Sr_Hf", "level": "(+2/+1)", "lies_on": "site 2 of O's 2 kinds (3 Hf at a mean 2.08 Å in the crystal)", "method": "Every value is calculated by DFT, and not measured, in our plane-wave PAW DFT code. Each is under its method's name: the screened hybrid HSE06; DD-r²SCAN, which is r²SCAN with a share of 1/ε∞ = 0.22 of unscreened exact exchange; the middle-range hybrid HISS; or plain r²SCAN, whose gap is too narrow. The cell has 144 sites, on r²SCAN's lattice, with one mean-value k-point and smooth cutoffs centred on 510 eV (HSE06 and HISS) and 540 eV (DD-r²SCAN and r²SCAN). Each charge's start came from a search of many sites, shapes and spins in r²SCAN and HSE06, on an earlier build. HSE06 relaxed those starts. To find two states that a downhill path joins, one charge's structure is then given the other charge and relaxed. Each method relaxed both states at those spins, and followed each along the line through the minima, with closed shells kept unpolarised. Lower electronic states were searched for at both minima's structures, and not at the other points. The points take a looser SCF tolerance than the default, which moved a test's energy by under 0.2 meV. Where the carrier leaves its orbital on the defect, the difference of the two curves is extended as a straight line. Levels have Kumagai and Oba's correction (Phys. Rev. B 89, 195205), and count from that method's own band edges. The ions beyond the cell are added, as a second vibration that a point charge displaces, to the relaxation energies, Huang–Rhys factors, light, barriers and cross-sections. Cross-sections follow Alkauskas, Yan and Van de Walle (Phys. Rev. B 90, 075202), on each method's anharmonic curves. All take HSE06's electron–phonon coupling with the bands within 26 meV of the edge, uncorrected for the cell's charge, and a point charge's Sommerfeld factor at HSE06's harmonic mean mass. That analysis is by our own code. There is no spin–orbit coupling, dispersion term, vibrational entropy or narrowing of the gap by vibrations.", "lab_check": {"result": "This kind missed most of the marks that were set before it was compared with measurements. Only its levels passed. The figures are HSE06's, mostly for Si, Ge and GaN, and no gate oxide or silicon nitride was checked.", "levels": "Passed in HSE06 and DD-r²SCAN, and missed in the other two. 55 of 57 were found, and missed by 0.13 eV on average (10% of the gap), and by up to 0.67. DD-r²SCAN's missed by 0.13, HISS's by 0.18 and r²SCAN's by 0.28. Differences within a host missed by 0.14 eV, which is 90% of their mean size, though those over 0.2 eV had the right sign in 93% of pairs. The only three in oxides (Ga₂O₃ and ZnO) were all about 0.4 eV too shallow (34 to 71% of their depth). HSE06's gaps of GaN and AlN are 8% too narrow, and the other hybrids' 5 to 16% too wide. Oxides' gaps may be further off.", "relaxation_energies": "Missed. 20 were too large by 0.17 eV on average (53% of the measured mean), as an offset and not a factor, and the other hybrids' were larger still. In GaN about 0.07 eV of that comes from how the measured ones are defined. Changes within a host were good to 28%, and those over 0.1 eV had the right sign in 96% of pairs. Ten phonon energies were 37% too low, largely as they leave out the ions beyond the cell.", "light": "Missed. All 16 energies were too low, by 0.45 eV on average (17%; DD-r²SCAN's missed by 12% and HISS's by 11%) and by up to 1.3 in ZnO, though changes over 0.2 eV within a host all had the right sign. Ten widths in GaN were within 11% on average, but their order was unreliable.", "cross_sections": "Missed badly. 30 of 44 got a value. The 16 that release under three times their relaxation energy were off by a median factor of 10, and by up to 10⁵. The other 14 were off by a median factor of about 6,000, and by up to 10¹⁰ or more, nearly all too low, as were all 7 at attractive centres.", "barriers": "Missed. The cross-sections' own had a value for only 11, which missed by 0.02 eV on average, or as much as their size. Of the 16 classical barriers on the curves, 8 were under 0.1 eV, and the rest were 0.12 to 2.3 eV. So a high barrier or a small cross-section here doesn't show that the real capture is slow."}, "known_error": "A random sample, of 69 levels of 25 defects, was repeated in HSE06 in a cell about twice as large, at one k-point. In gaps over 2 eV the levels moved by 0.3% of the gap on average, the relaxation energies by 1.5% of their mean and the barriers by 5% of theirs. In narrower gaps those were 1.3%, 7% and 27%, the last mostly in a few cases. Cross-sections typically moved under twofold, but at worst by over 10⁵ (in Ge). By the later, fuller set of those repeats, about one in nine distances between the minima, and one in seven Huang–Rhys factors, moved by 10% or more. Searching 26 crossings in all coordinates changed their barriers by about 20% of their mean, and lowered 5 by over 0.1 eV. In a small cell, VASP's HSE06 repeated 172 sums of the two relaxation energies to 0.3% of their mean in the wider gaps, and to 0.5% in the narrower. In one more it ended in another electronic state, and was 55% higher. A barrier that rests on an extended curve is rough. Searching 61 defects again, with three times the random moves, found a lower state at 7 of their 183 stable charges (4%).", "definitions": "Q is the mass-weighted distance along the straight line from the higher charge's minimum (x = 0) to the lower's (x = 1). A charge's relaxation energy is its energy at the other's structure above its own minimum. Its phonon energy is from the cell's curvature along Q about that minimum, and its Huang–Rhys factor counts the phonons in its relaxation. A barrier on the curves is the least classical energy at which the two states meet, with the carrier at its band's edge. Tunnelling or a crossing off the line can make a real activation energy far lower, and a repulsive centre's field adds to it. Marcus's is (released − λ)²/4λ, for the mean relaxation energy λ, where the two are within twofold. A capture is inverted if it releases more than the final charge's relaxation energy. Light's energies are vertical ones, between the level and that band's edge. They're given where they lie in the gap and both charges keep the carrier on the defect, and don't show that it glows. A width is at half height, for a Gaussian. It takes one vibration along the line for all those in the cell, and so is narrower than they would give wherever soft and stiff ones both take part. A cross-section is for direct capture by many phonons alone, into one final structure, and is the coefficient over √(3kT/m), with the density-of-states mass. It leaves out capture through excited or hydrogen-like states, other vibrations, Auger capture and light, so a real one can be far larger. The carrier is taken to be in its band, though many oxides trap holes by themselves. A host's atom between the sites, with an empty site beside it, has sometimes just swung aside by about 1 Å, with its bonds whole. A small v is a vacancy.", "notes_with_values_in_HSE06_unless_they_name_another_method": ["In this host HSE06 traps a hole with no defect, about 0.11 eV from its band's edge. So a defect binds one only by as much as its level is deeper than that.", "Some of these results are doubtful; see the notes after them."], "band_gap_eV": {"HSE06": 5.72, "DD-r²SCAN": 6.58, "HISS": 6.58, "r²SCAN": 4.59}, "level_above_valence_band_eV": {"HSE06": 2.97, "DD-r²SCAN": 3.31, "HISS": 3.49, "r²SCAN": 2.12}, "distance_between_the_minima_u½Å": {"HSE06": 3.21, "DD-r²SCAN": 3.24, "HISS": 3.28, "r²SCAN": 3.18}, "longest_move_of_an_atom_Å": {"HSE06": 0.22, "DD-r²SCAN": 0.22, "HISS": 0.22, "r²SCAN": 0.21}, "part_of_each_relaxation_energy_from_ions_beyond_the_cell_eV": 0.28, "states": [{"charge": 2, "net_spin_μB": 0, "structure_in_HSE06": "One O lies between the sites, with 1 C at 1.25 Å, 1 Hf at 2.14 Å, 3 O at 2.23 to 2.59 Å and 1 Sr at 2.44 Å. One Sr lies on a 7-fold site of Hf, with 6 O at 2.25 to 2.49 Å and 1 C at 2.79 Å. One C lies between the sites, with 2 O at 1.25 to 1.31 Å, 1 Hf at 2.22 Å and 1 Sr at 2.79 Å. A 3-fold site of O is empty, 1.14 Å from the O, 2.24 Å from the Sr and 2.32 Å from the C. A 3-fold site of O is empty, 2.09 Å from the O, 2.10 Å from the Sr and 1.36 Å from the C. The two empty sites are 2.79 Å apart.", "relaxation_energy_eV": {"HSE06": 1.4, "DD-r²SCAN": 1.47, "HISS": 1.53, "r²SCAN": 1.33}, "phonon_energy_meV": {"HSE06": 29, "DD-r²SCAN": 30, "HISS": 30, "r²SCAN": 29}, "Huang_Rhys_factor": {"HSE06": 42.0, "DD-r²SCAN": 43.0, "HISS": 45.0, "r²SCAN": 40.0}}, {"charge": 1, "net_spin_μB": 1, "structure_in_HSE06": "One O lies between the sites, with 1 C at 1.35 Å, 2 Hf at 2.13 to 2.74 Å, 4 O at 2.35 to 2.73 Å and 1 Sr at 2.44 Å. One Sr lies on a 7-fold site of Hf, with 6 O at 2.26 to 2.46 Å and 1 C at 2.61 Å. One C lies between the sites, with 2 O at 1.35 to 1.43 Å, 1 Hf at 2.22 Å and 1 Sr at 2.61 Å. A 3-fold site of O is empty, 1.06 Å from the O, 2.24 Å from the Sr and 2.32 Å from the C. A 3-fold site of O is empty, 2.13 Å from the O, 2.07 Å from the Sr and 1.22 Å from the C. The two empty sites are 2.79 Å apart.", "relaxation_energy_eV": {"HSE06": 1.28, "DD-r²SCAN": 1.36, "HISS": 1.41, "r²SCAN": 1.22}, "phonon_energy_meV": {"HSE06": 31, "DD-r²SCAN": 32, "HISS": 32, "r²SCAN": 30}, "Huang_Rhys_factor": {"HSE06": 36.0, "DD-r²SCAN": 38.0, "HISS": 38.0, "r²SCAN": 35.0}}], "electron_capture": {"reaction": "C_O–Sr_Hf(+2) + e⁻ → C_O–Sr_Hf(+1)", "centre": "attractive", "energy_released_eV": {"HSE06": 2.75, "DD-r²SCAN": 3.27, "HISS": 3.09, "r²SCAN": 2.46}, "Marcus's_barrier_eV": {"HSE06": 0.37, "DD-r²SCAN": 0.6, "HISS": 0.44, "r²SCAN": 0.28}, "emitted_light_eV": {"HSE06": 1.47, "DD-r²SCAN": 1.9, "HISS": 1.68, "r²SCAN": 1.24}, "its_width_at_0_K_eV": {"HSE06": 0.5, "DD-r²SCAN": 0.51, "HISS": 0.52, "r²SCAN": 0.49}, "absorbed_light_that_frees_the_carrier_eV": {"HSE06": 4.16, "DD-r²SCAN": 4.74, "HISS": 4.62, "r²SCAN": 3.79}, "doubts_on_the_cross_section": "With the coupling at C_O–Sr_Hf(+2) instead, HSE06 gives 8.2e-21 cm². An attractive centre often captures much faster through its hydrogen-like states.", "direct_multiphonon_cross_section_at_300_K_cm²": {"HSE06": 1.8e-19, "DD-r²SCAN": 1.2e-22, "HISS": 1.1e-20, "r²SCAN": 4.8e-18}, "its_range_among_the_hybrids_in_decades": 3.2, "in_HSE06": {"coupling_eV_per_u½Å": 0.014, "coupling_taken_at": "C_O–Sr_Hf(+1)", "Sommerfeld_factor_at_300_K": 21.0, "coefficient_at_300_K_cm³_per_s": 1.6e-12, "cross_section_cm²": {"150 K": 4.6e-20, "450 K": 8.8e-19}, "its_activation_energy_near_300_K_eV": 0.09}}, "hole_capture": {"reaction": "C_O–Sr_Hf(+1) + h⁺ → C_O–Sr_Hf(+2)", "centre": "repulsive", "energy_released_eV": {"HSE06": 2.97, "DD-r²SCAN": 3.31, "HISS": 3.49, "r²SCAN": 2.12}, "Marcus's_barrier_eV": {"HSE06": 0.49, "DD-r²SCAN": 0.63, "HISS": 0.69, "r²SCAN": 0.14}, "emitted_light_eV": {"HSE06": 1.56, "DD-r²SCAN": 1.84, "HISS": 1.96, "r²SCAN": 0.8}, "its_width_at_0_K_eV": {"HSE06": 0.57, "DD-r²SCAN": 0.58, "HISS": 0.59, "r²SCAN": 0.54}, "absorbed_light_that_frees_the_carrier_eV": {"HSE06": 4.25, "DD-r²SCAN": 4.68, "HISS": 4.9, "r²SCAN": 3.34}, "direct_multiphonon_cross_section_at_300_K_cm²": {"HSE06": 7.5e-23, "DD-r²SCAN": 2.8e-24, "HISS": "under 1e-24", "r²SCAN": 1.1e-19}, "in_HSE06": {"coupling_eV_per_u½Å": 0.038, "coupling_taken_at": "C_O–Sr_Hf(+1)", "Sommerfeld_factor_at_300_K": 0.0014, "coefficient_at_300_K_cm³_per_s": 4.9e-16, "cross_section_cm²": {"150 K": "under 1e-24", "450 K": 2e-21}, "its_activation_energy_near_300_K_eV": 0.2}}, "agreement_between_methods": {"the_level_lies": {"in the gap's upper half": "HSE06, DD-r²SCAN and HISS", "in the gap's lower half": "r²SCAN"}, "the_lower_barrier_on_the_curves_is": {"the hole's": "HSE06, DD-r²SCAN, HISS and r²SCAN"}, "the_electron's_capture_is": {"inverted": "HSE06, DD-r²SCAN, HISS and r²SCAN"}, "the_hole's_capture_is": {"inverted": "HSE06, DD-r²SCAN, HISS and r²SCAN"}, "range_of_λ_among_the_hybrids_as_percent_of_its_mean": 9}, "atoms_in_HSE06": {"orbital_that_takes_the_carrier": "By Löwdin's projections at x = 0.5 and one k-point, which can make like atoms differ, it has 48% on C1 (mostly p), 15% on O1 (mostly p), 8% on O2 (mostly p) and 8% on Hf2 (mostly d), and 1% on the half of the atoms that is furthest from the defect.", "bonds_and_near_distances_that_change_most_Å_from_+2_to_+1": ["Hf4–O1 2.981 → 2.739", "Sr1–C1 2.790 → 2.612", "Hf2–O2 2.362 → 2.231", "O2–C1 1.309 → 1.431", "O1–C1 1.249 → 1.352", "O9–Hf2 2.015 → 2.071"], "columns": "atom | place at x = 0, in Å from the defect's middle | move to x = 1, in Å | moments at x = 0 and 1, in μB | Bader charges likewise", "nearest_atoms": ["Sr1 | -0.79 -1.33 -0.65 | -0.01 0.04 -0.01 | 0.00 0.02 | 1.59 1.58", "C1 | 0.47 1.12 -0.18 | -0.17 -0.06 -0.12 | 0.00 0.47 | 1.16 0.48", "O1 | 0.06 0.45 0.79 | 0.13 -0.09 0.06 | 0.00 0.15 | -1.32 -1.30", "O2 | 0.62 2.42 -0.10 | 0.01 0.02 -0.05 | 0.00 0.08 | -1.32 -1.28", "Hf1 | -1.43 1.11 2.16 | 0.06 -0.03 -0.06 | 0.00 0.02 | 2.76 2.77", "Hf2 | 2.45 1.34 -1.14 | -0.09 0.02 0.08 | 0.00 0.11 | 2.66 2.65", "O4 | -1.63 -2.83 -2.14 | 0.00 0.00 -0.01 | 0.00 0.00 | -1.39 -1.39", "Hf3 | -0.45 1.05 -3.29 | 0.00 0.00 0.06 | 0.00 0.01 | 2.74 2.74", "Hf4 | 1.91 -1.74 1.61 | -0.06 0.05 -0.02 | 0.00 0.01 | 2.72 2.74", "O5 | -2.04 -2.84 0.68 | 0.00 0.00 0.00 | 0.00 0.00 | -1.39 -1.39", "O6 | -1.90 -0.03 -2.30 | -0.07 -0.01 -0.03 | 0.00 0.01 | -1.41 -1.41", "O7 | 1.34 2.03 -2.74 | 0.00 0.01 -0.03 | 0.00 0.00 | -1.38 -1.38", "O8 | -2.48 0.02 0.58 | -0.01 0.00 -0.02 | 0.00 0.00 | -1.41 -1.41", "O9 | 3.21 -0.15 -2.26 | -0.03 0.01 0.03 | 0.00 0.00 | -1.39 -1.40"]}, "curves_in_HSE06": {"columns": "x | Q in u½Å | the cell's energy in eV above its own minimum, of C_O–Sr_Hf(+2) | of C_O–Sr_Hf(+1). Brackets mark a point that the curve leaves out, as one charge's electrons are changing their state there or before it, and a dash one that wasn't obtained.", "points": ["-1.62 | -5.20 | 2.617 | –", "-1.20 | -3.84 | 1.408 | (3.712)", "-0.77 | -2.49 | 0.593 | 2.600", "-0.36 | -1.16 | 0.131 | 1.686", "0.00 | 0.00 | 0.000 | 1.001", "0.25 | 0.80 | 0.066 | 0.598", "0.50 | 1.61 | 0.271 | 0.279", "0.75 | 2.41 | 0.622 | 0.072", "1.00 | 3.21 | 1.120 | 0.000", "1.35 | 4.34 | 2.057 | 0.149", "1.70 | 5.46 | 3.236 | 0.600", "2.07 | 6.65 | 4.659 | 1.392", "2.47 | 7.93 | (6.249) | 2.586"]}, "host_crystal": {"primitive_cell_Å": ["5.1136 0.0000 -0.0068", "0.0000 5.1816 0.0000", "-0.8647 0.0000 5.2237"], "supercell_matrix": [[-1, 2, -1], [1, 2, 1], [2, -1, -1]], "nearest_image_Å": 12.4, "means_over_directions_in_r²SCAN": {"optical_permittivity": 4.55, "static_permittivity": 17.6, "mean_longitudinal_optical_phonon_meV": 83}, "masses_of_one_band_and_valley_in_HSE06": {"electron": {"density_of_states": 1.6, "harmonic_mean": 1.3}, "hole": {"density_of_states": 3.1, "harmonic_mean": 2.7}}}, "notes_on_the_results": {"notes_with_values_in_HSE06_unless_they_name_another_method": ["This C_O–Sr_Hf(+2) lies 0.28 eV above the lowest that was found at that charge, and so is metastable. The level between the two charges' lowest states is at 3.24 eV from the valence band's edge.", "In C_O–Sr_Hf(+2), C has left its site.", "In C_O–Sr_Hf(+1), C has left its site."]}, "run_times": ["HSE06 relaxation and search for lower electronic states in our DFT code, 4 runs (144 atoms): 32 to 41 s each on one H100.", "HSE06 in our DFT code: both charges' relaxations, the points of both curves, and the searches for lower electronic states (144 atoms): 285 s on one H100.", "HSE06 relaxation of the perfect supercell, and band edges in the primitive cell, in our DFT code (144 atoms): 19 s on one H200.", "HSE06 electron–phonon couplings with the band edges in our DFT code (144 atoms): 155 s on one H100.", "DD-r²SCAN in our DFT code: both charges' relaxations, the points of both curves, and the searches for lower electronic states (144 atoms): 284 s on one H100.", "DD-r²SCAN relaxation of the perfect supercell, and band edges in the primitive cell, in our DFT code (144 atoms): 17 s on one H200.", "HISS in our DFT code: both charges' relaxations, the points of both curves, and the searches for lower electronic states (144 atoms): 317 s on one H100.", "HISS relaxation of the perfect supercell, and band edges in the primitive cell, in our DFT code (144 atoms): 49 s on one H200.", "r²SCAN in our DFT code: both charges' relaxations, the points of both curves, and the searches for lower electronic states (144 atoms): 1,485 s on 32 vCPUs (AMD EPYC 9755).", "r²SCAN relaxation of the perfect supercell, and band edges in the primitive cell, in our DFT code (144 atoms): 20 s on 32 vCPUs (AMD EPYC)."]}